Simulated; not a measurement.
{"formula": "Pt2VS6", "space_group": "P-1", "property": "effective masses", "method": {"name": "r²SCAN+rVV10 without spin–orbit coupling or phonons, as the bare bands' conductivity masses, averaged over each edge's carriers at 300 K", "program": "The DFT code and BoltzTraP2 26.3.1", "known_error": "Our tests don't cover masses that fail their checks, or that are from a gap under 0.1 eV."}, "notes": ["The remaining notes are on the crystal's structure and ground state.", "r²SCAN+rVV10 can choose the wrong magnetic order, or give one to a crystal that really has none."], "caution": "Some of these results are doubtful; see the notes after them.", "values": {"electron_mass_mₑ": null, "hole_mass_mₑ": null}, "structure": {"cell": {"a": 6.012, "b": 6.947, "c": 9.004, "alpha": 99.2, "beta": 95.52, "gamma": 107.79}, "sites": [["Pt", "2i", 0.0014, 0.4131, 0.1765], ["Pt", "2i", 0.0034, 0.0903, 0.8325], ["V", "2i", 0.0227, 0.2635, 0.4747], ["S", "2i", 0.2181, 0.698, 0.0751], ["S", "2i", 0.2261, 0.0307, 0.4123], ["S", "2i", 0.2271, 0.2035, 0.0816], ["S", "2i", 0.2275, 0.3757, 0.7375], ["S", "2i", 0.2429, 0.889, 0.7509], ["S", "2i", 0.2497, 0.5586, 0.4216]], "relaxed_in": "r²SCAN+rVV10", "starting_structure": "a calculated one from the Alexandria database"}, "ground_state": {"method": "r²SCAN+rVV10", "program": "dft", "energy_above_hull_meV_per_atom": 61, "magnetic_order": "ferromagnetic", "kind_of_order_is_decided_in_this_method": false}, "notes_on_the_results": {"notes": ["Carrier masses, by BoltzTraP2 on the DFT code's bands in r²SCAN+rVV10 without spin–orbit coupling, whose gap is 0.06 eV. They are averaged over the carriers in all of a band edge's valleys at 300 K, with one relaxation time. Below, k is in the reciprocal axes of the conventional cell. The figures in these notes are only a guide, and aren't given as values.", "Electrons, whose edge lies at Γ: 0.41 mₑ at 4° from b, 5.65 at 14° from the normal to the bc plane and 10.1 at 5° from the normal to the ab plane, with a harmonic mean of 1.11. Within the layers the mass runs from 0.41 mₑ along b to 9.71 at 8° from c, with a harmonic mean of 0.79. Their density-of-states mass, that of one band with both spins which would hold as many carriers as all their valleys do, is 1.69 mₑ. At the edge's own wavevector, the next band of its spin lies 0.65 eV higher. Among the states within 0.1 eV of the edge, that vertical distance falls to about 0.53 eV. The other spin's edge lies about 0.78 eV higher.", "Holes, whose edge lies at a point near k = (0.22, 0.33, 0.27): 0.90 mₑ at 19° from [1−1−1], 2.50 at 19° from [101] and 4.60 at 20° from [110], with a harmonic mean of 1.74. Within the layers the mass runs from 0.96 mₑ at 21° from [011] to 2.60 at 6° from [01−1], with a harmonic mean of 1.40. Their density-of-states mass, that of one band with both spins which would hold as many carriers as all their valleys do, is 1.80 mₑ. At the edge's own wavevector, the next band of its spin lies 0.24 eV lower. Among the states within 0.1 eV of the edge, that vertical distance falls to about 0.08 eV. The other spin's edge lies about 0.29 eV lower.", "With a gap under 0.1 eV the masses are unsure, since a slight error in the levels could close it, or change a light mass greatly.", "The remaining notes are on the crystal's structure and ground state.", "The crystal's relaxation began in space group C2/m with 9 atoms in the primitive cell, and didn't keep that symmetry.", "The magnetic order is undecided, since the lowest states are too close to rank with confidence.", "Calculated moments can open a gap as narrow as this crystal's in one that is really a metal, as r²SCAN's do in TaSe₂, though a real gap may also be wider."]}, "run_times": {"this_property": ["r²SCAN+rVV10 single point with band energies, 6 runs (18 atoms, 280 k-points, spin-polarised): from 46 s (bands at 1 k-point) to 80 s (bands at 320 k-points) on 16 vCPUs (AMD EPYC), summing to 6.4 min.", "BoltzTraP2, band interpolation and Boltzmann transport (18 atoms, 6 bands, 591 irreducible k-points): 11 s on 4 vCPUs (Intel Xeon).", "Together these used 1.7 vCPU-hours."]}}